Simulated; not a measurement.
{"material": "amorphous Zr₀.₉Sr₀.₁O₁.₉ on 4H-SiC", "family": "amorphous insulators on GaN and silicon carbide", "design": {"channel": "4H-SiC", "host": "Zr", "guest": "Sr", "share": 0.1, "nitrogen": 0}, "what": "one cell of amorphous Zr₀.₉Sr₀.₁O₁.₉", "formula": "Sr3Zr31O65", "method": "Quenched from the melt with the learned potential PET-MAD, which also gave the vibrations, and relaxed with its cell in r²SCAN (our DFT code). The gap with vibrations is from one snapshot, so its difference from the gap at rest is noisy. A gap is at Γ. It passes over one filled level for every 20 anions, and up to as many empty ones that are spread over fewer than ten atoms. The optical permittivity is from r²SCAN in VASP.", "check_against_measurements": {"summary": "Barriers for holes were compared with 18 photoemission values from three groups, mostly of simple oxides on GaN. A change of insulator within one group's values was 0.63 eV off, against 1.03 eV for predicting no change, but among the metal oxides alone it was hardly better than predicting no change. Barriers for electrons failed the same check (1.6 eV off, no better than no change), and oxynitrides, the interface's own dipole and the other properties are unchecked.", "properties": {"barrier for holes": {"bar": "missed, with an error in a change of 0.63 eV, where 0.5 was allowed and predicting no change gives 1.03", "least_change_taken_as_resolved": "0.65 eV"}}, "failed": {"barrier for electrons": "an error in a change of 1.63 eV, against a bar of 0.50 and 1.60 for predicting no change"}}, "known_limit": "Against 12 measured cases on GaN and SiC, ten of this method's conduction edges were within about 0.8 eV, as often high as low. MgO's was about 3 eV too low, and that of an oxide of Al and Ti 1.5 eV too high. So a change in the barrier for electrons between insulators was no better than predicting none.", "caveats": ["By our own rule, a cell is partly crystallised if its cations' strongest Bragg peak is over half a perfect crystal's. Glassy ones have 0.15 to 0.4 of it, and some lie between.", "The hybrid's gaps of these glasses can miss those of real films by about 2 eV either way. Silica's is 9.9 eV against a measured 8.9 (Afanas'ev and Stesmans, 2000), and MgO's barriers on GaN are 2.3 eV for holes and 0.1 for electrons, against a measured 1.2 and 2.8 (Supardan and colleagues, 2019)."], "quench_ps": 13.8, "partly_crystallised": false, "density_g_cm3": 5.106, "optical_permittivity_zz": 4.316, "gap_ev": {"r2scan": 4.232, "hse06": 5.309, "dielectric_dependent_pbe0": 5.901, "dielectric_dependent_pbe0_with_vibrations": 5.591}, "cations": {"Sr": {"anions_around": 7.0, "median_bond_angstrom": 2.712}, "Zr": {"anions_around": 6.323, "median_bond_angstrom": 2.119}}, "largest_force_left_ev_angstrom": 0.044, "structure_from_learned_potential": {"lattice_angstrom": [[11.074, 0.0, 0.0], [0.0, 11.074, 0.0], [0.0, 0.0, 11.074]], "sites_fractional": [["O", 0.8698, 0.1165, 0.009], ["Zr", 0.3753, 0.1226, 0.6503], ["O", 0.5112, 0.4549, 0.7188], ["O", 0.3263, 0.1374, 0.4816], ["Zr", 0.5834, 0.5745, 0.5769], ["Zr", 0.1561, 0.6598, 0.1829], ["O", 0.0697, 0.1839, 0.5417], ["Zr", 0.8931, 0.672, 0.6618], ["O", 0.3956, 0.3739, 0.1292], ["O", 0.8345, 0.8262, 0.7291], ["Zr", 0.9699, 0.5493, 0.0061], ["O", 0.2982, 0.9342, 0.6118], ["O", 0.4723, 0.8468, 0.1571], ["O", 0.2239, 0.1034, 0.7516], ["O", 0.2262, 0.9873, 0.0118], ["Zr", 0.1905, 0.3051, 0.4836], ["Zr", 0.2511, 0.645, 0.472], ["Zr", 0.7041, 0.343, 0.3417], ["O", 0.2466, 0.3229, 0.314], ["Zr", 0.2507, 0.1516, 0.9259], ["O", 0.6795, 0.8999, 0.8817], ["O", 0.6979, 0.3856, 0.8768], ["O", 0.0263, 0.1458, 0.2626], ["Sr", 0.7806, 0.3499, 0.6633], ["O", 0.2363, 0.5321, 0.8316], ["O", 0.7839, 0.2079, 0.2214], ["O", 0.5077, 0.9771, 0.6886], ["O", 0.9777, 0.6023, 0.1865], ["O", 0.6934, 0.759, 0.224], ["Zr", 0.3331, 0.4734, 0.6823], ["O", 0.4245, 0.1283, 0.9376], ["O", 0.4698, 0.8924, 0.9187], ["Zr", 0.9786, 0.8593, 0.3934], ["O", 0.9449, 0.3677, 0.0632], ["O", 0.4907, 0.4867, 0.9413], ["O", 0.4117, 0.5281, 0.5027], ["O", 0.7953, 0.2377, 0.4708], ["O", 0.1846, 0.4816, 0.5455], ["O", 0.8319, 0.8822, 0.0374], ["Zr", 0.5171, 0.3106, 0.8813], ["Zr", 0.7777, 0.2802, 0.0448], ["Zr", 0.4115, 0.4396, 0.2933], ["Sr", 0.7133, 0.9289, 0.5659], ["O", 0.5139, 0.9527, 0.3908], ["O", 0.0744, 0.7725, 0.6535], ["O", 0.9792, 0.5928, 0.813], ["Zr", 0.6369, 0.8479, 0.0529], ["O", 0.3173, 0.6508, 0.0638], ["Zr", 0.8373, 0.0185, 0.1666], ["Zr", 0.8564, 0.9625, 0.8653], ["O", 0.0942, 0.6881, 0.9925], ["O", 0.3077, 0.3033, 0.6301], ["O", 0.2703, 0.5671, 0.3004], ["O", 0.3019, 0.0502, 0.2567], ["O", 0.659, 0.0034, 0.1478], ["O", 0.6266, 0.1912, 0.9768], ["O", 0.6635, 0.4385, 0.5008], ["Zr", 0.9457, 0.5515, 0.3944], ["Zr", 0.3286, 0.9619, 0.414], ["O", 0.3598, 0.7742, 0.4049], ["O", 0.3005, 0.6739, 0.6565], ["O", 0.3219, 0.3259, 0.8825], ["Sr", 0.494, 0.1385, 0.1871], ["O", 0.7933, 0.5715, 0.9985], ["O", 0.2154, 0.832, 0.1838], ["O", 0.5341, 0.6908, 0.7481], ["O", 0.1404, 0.9365, 0.4253], ["Zr", 0.6904, 0.5827, 0.1642], ["Zr", 0.148, 0.0154, 0.1775], ["O", 0.924, 0.5082, 0.5624], ["O", 0.5293, 0.3035, 0.3373], ["O", 0.089, 0.6877, 0.3766], ["O", 0.9952, 0.9094, 0.2155], ["O", 0.8364, 0.9901, 0.3593], ["Zr", 0.6373, 0.57, 0.8671], ["O", 0.6088, 0.7327, 0.4923], ["Zr", 0.4116, 0.8201, 0.7396], ["O", 0.5263, 0.2047, 0.732], ["Zr", 0.5373, 0.7813, 0.3286], ["O", 0.7347, 0.5768, 0.7038], ["O", 0.6727, 0.3959, 0.1491], ["O", 0.7534, 0.0819, 0.7688], ["O", 0.9486, 0.9822, 0.5455], ["O", 0.1523, 0.4703, 0.0937], ["Zr", 0.3165, 0.4789, 0.0011], ["Zr", 0.0869, 0.3237, 0.1932], ["Zr", 0.3349, 0.8322, 0.036], ["Zr", 0.9344, 0.1396, 0.426], ["O", 0.27, 0.8091, 0.8539], ["Zr", 0.5839, 0.0477, 0.8452], ["O", 0.5316, 0.5813, 0.2673], ["O", 0.1615, 0.1971, 0.0807], ["O", 0.0291, 0.9737, 0.8044], ["O", 0.0202, 0.3777, 0.3595], ["O", 0.6, 0.6719, 0.0172], ["Zr", 0.1047, 0.9684, 0.647], ["O", 0.8782, 0.7273, 0.4763], ["Zr", 0.1445, 0.6867, 0.8068], ["O", 0.7888, 0.5118, 0.3128]]}, "structure_after_r2scan": {"lattice_angstrom": [[11.378, 0.015, -0.108], [0.015, 10.926, 0.221], [-0.108, 0.221, 10.811]], "sites_fractional": [["O", 0.8645, 0.1203, 0.0024], ["Zr", 0.3744, 0.1272, 0.6473], ["O", 0.5069, 0.4587, 0.7248], ["O", 0.3256, 0.1444, 0.474], ["Zr", 0.5792, 0.5687, 0.5757], ["Zr", 0.1542, 0.6589, 0.1794], ["O", 0.0754, 0.1703, 0.5476], ["Zr", 0.8841, 0.6679, 0.6605], ["O", 0.3929, 0.3699, 0.1357], ["O", 0.8344, 0.8289, 0.7226], ["Zr", 0.9635, 0.5518, 0.0058], ["O", 0.2952, 0.9404, 0.6105], ["O", 0.4763, 0.8531, 0.1538], ["O", 0.2306, 0.1064, 0.7563], ["O", 0.2249, 0.9897, 0.0106], ["Zr", 0.1832, 0.3052, 0.4844], ["Zr", 0.2548, 0.6442, 0.4673], ["Zr", 0.7017, 0.335, 0.3503], ["O", 0.237, 0.329, 0.3132], ["Zr", 0.2578, 0.1579, 0.9307], ["O", 0.6779, 0.9016, 0.8769], ["O", 0.6927, 0.3896, 0.8829], ["O", 0.026, 0.1395, 0.2538], ["Sr", 0.7794, 0.3361, 0.6745], ["O", 0.2267, 0.5338, 0.8329], ["O", 0.7944, 0.2077, 0.2299], ["O", 0.5058, 0.9827, 0.6799], ["O", 0.9842, 0.5877, 0.1932], ["O", 0.6902, 0.7547, 0.2283], ["Zr", 0.3282, 0.4707, 0.6911], ["O", 0.4281, 0.1343, 0.9511], ["O", 0.4694, 0.897, 0.9111], ["Zr", 0.9885, 0.8577, 0.3964], ["O", 0.9419, 0.3666, 0.0581], ["O", 0.4883, 0.4909, 0.948], ["O", 0.4097, 0.5221, 0.503], ["O", 0.7917, 0.2208, 0.4813], ["O", 0.1815, 0.4833, 0.5452], ["O", 0.8316, 0.8782, 0.0344], ["Zr", 0.5167, 0.3146, 0.8861], ["Zr", 0.7758, 0.2816, 0.0475], ["Zr", 0.4129, 0.4339, 0.3029], ["Sr", 0.7098, 0.9471, 0.5564], ["O", 0.5162, 0.9586, 0.3874], ["O", 0.074, 0.7829, 0.6503], ["O", 0.9776, 0.5947, 0.8119], ["Zr", 0.6382, 0.8493, 0.0538], ["O", 0.313, 0.6544, 0.0577], ["Zr", 0.8443, 0.013, 0.1621], ["Zr", 0.8514, 0.9631, 0.8581], ["O", 0.0854, 0.6954, 0.9922], ["O", 0.3044, 0.3042, 0.6288], ["O", 0.2762, 0.569, 0.2964], ["O", 0.3097, 0.052, 0.2464], ["O", 0.669, 0.0002, 0.1516], ["O", 0.6309, 0.188, 0.9756], ["O", 0.6606, 0.4304, 0.5079], ["Zr", 0.9486, 0.5441, 0.3986], ["Zr", 0.332, 0.9658, 0.4121], ["O", 0.3677, 0.7772, 0.4085], ["O", 0.3015, 0.6729, 0.6547], ["O", 0.3275, 0.3358, 0.8724], ["Sr", 0.503, 0.13, 0.1909], ["O", 0.7907, 0.5742, 0.0048], ["O", 0.2214, 0.8288, 0.1841], ["O", 0.5331, 0.6947, 0.7446], ["O", 0.1499, 0.9432, 0.3986], ["Zr", 0.6862, 0.5786, 0.171], ["Zr", 0.1502, 0.0109, 0.1841], ["O", 0.9204, 0.4969, 0.5705], ["O", 0.531, 0.2949, 0.3456], ["O", 0.0941, 0.6854, 0.3763], ["O", 0.9982, 0.8992, 0.2109], ["O", 0.8453, 0.9873, 0.3561], ["Zr", 0.6317, 0.5747, 0.8691], ["O", 0.616, 0.7323, 0.4934], ["Zr", 0.4098, 0.8225, 0.7353], ["O", 0.5208, 0.2109, 0.7329], ["Zr", 0.5373, 0.7845, 0.3308], ["O", 0.7305, 0.5776, 0.7039], ["O", 0.6673, 0.3902, 0.1546], ["O", 0.7473, 0.0873, 0.7573], ["O", 0.9586, 0.9813, 0.5392], ["O", 0.1512, 0.471, 0.0878], ["Zr", 0.3161, 0.4811, 0.0037], ["Zr", 0.0847, 0.3214, 0.1899], ["Zr", 0.3359, 0.8384, 0.0345], ["Zr", 0.9354, 0.1437, 0.4198], ["O", 0.27, 0.8118, 0.8504], ["Zr", 0.5818, 0.0518, 0.8414], ["O", 0.5321, 0.5749, 0.276], ["O", 0.1616, 0.2023, 0.0779], ["O", 0.0221, 0.9852, 0.8042], ["O", 0.0143, 0.355, 0.3693], ["O", 0.5983, 0.6731, 0.0207], ["Zr", 0.106, 0.9836, 0.6516], ["O", 0.8872, 0.7173, 0.4694], ["Zr", 0.1412, 0.6932, 0.8061], ["O", 0.7929, 0.503, 0.318]]}, "run_times": ["r²SCAN and HSE06 on the channel's crystal in our DFT code (8 atoms): 8 s on 16 vCPUs (Intel Xeon).", "melt, quench and vibrations of the glass with PET-MAD, 6 runs (99 atoms): 1,407 to 3,397 s each on 4 vCPUs (AMD EPYC).", "r²SCAN relaxation of the glass in our DFT code, 6 runs (99 atoms): 95 to 653 s each on 16 vCPUs (AMD EPYC, Intel Xeon).", "levels of the glass in our DFT code, once with HSE06 and twice with dielectric-dependent PBE0, 6 runs (99 atoms): 239 to 383 s each on 16 vCPUs (AMD EPYC, Intel Xeon).", "melt and quench of the insulator on the channel with PET-MAD, 10 runs (273 atoms): 1,132 to 1,866 s each on 16 vCPUs (AMD EPYC).", "r²SCAN relaxation of the stack in our DFT code, 10 runs (369 atoms): 222 to 398 s each on 16 vCPUs (AMD EPYC, Intel Xeon)."]}